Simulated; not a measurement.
{"material": "amorphous Sc₀.₉Ca₀.₁O₁.₄₅ on 4H-SiC", "family": "amorphous insulators on GaN and silicon carbide", "design": {"channel": "4H-SiC", "host": "Sc", "guest": "Ca", "share": 0.1, "nitrogen": 0}, "what": "one periodic stack of amorphous Sc₀.₉Ca₀.₁O₁.₄₅ and 4H-SiC(0001), with two interfaces", "formula": "Ca4Sc36C120H24O70Si120", "method": "Quenched from the melt with the learned potential PET-MAD, and partly relaxed in r²SCAN with the channel's inner planes held. The barriers use this stack's line-up, HSE06 edges for the channel, and dielectric-dependent PBE0 edges for the vibrating glass. The channel is two mirrored halves, whose backs are capped with hydrogen and face each other across a gap.", "check_against_measurements": {"summary": "Barriers for holes were compared with 18 photoemission values from three groups, mostly of simple oxides on GaN. A change of insulator within one group's values was 0.63 eV off, against 1.03 eV for predicting no change, but among the metal oxides alone it was hardly better than predicting no change. Barriers for electrons failed the same check (1.6 eV off, no better than no change), and oxynitrides, the interface's own dipole and the other properties are unchecked.", "properties": {"barrier for holes": {"bar": "missed, with an error in a change of 0.63 eV, where 0.5 was allowed and predicting no change gives 1.03", "least_change_taken_as_resolved": "0.65 eV"}}, "failed": {"barrier for electrons": "an error in a change of 1.63 eV, against a bar of 0.50 and 1.60 for predicting no change"}}, "known_limit": "Against 12 measured cases on GaN and SiC, ten of this method's conduction edges were within about 0.8 eV, as often high as low. MgO's was about 3 eV too low, and that of an oxide of Al and Ti 1.5 eV too high. So a change in the barrier for electrons between insulators was no better than predicting none.", "caveats": ["By our own rule, a cell is partly crystallised if its cations' strongest Bragg peak is over half a perfect crystal's. Glassy ones have 0.15 to 0.4 of it, and some lie between.", "The hybrid's gaps of these glasses can miss those of real films by about 2 eV either way. Silica's is 9.9 eV against a measured 8.9 (Afanas'ev and Stesmans, 2000), and MgO's barriers on GaN are 2.3 eV for holes and 0.1 for electrons, against a measured 1.2 and 2.8 (Supardan and colleagues, 2019)."], "quench_ps": 13.8, "partly_crystallised": false, "strongest_bragg_peak_of_the_cations": 0.265, "barriers_ev": {"electrons": 0.881, "holes": 2.053}, "r2scan_gap_at_one_k_point_ev": 2.265, "largest_force_left_ev_angstrom": 0.065, "structure_from_learned_potential": {"lattice_angstrom": [[9.228, 5.328, 0.0], [-9.228, 5.328, 0.0], [0.0, 0.0, 46.28]], "sites_fractional": [["Si", 0.0033, 0.5029, 0.5913], ["Si", 0.1685, 0.836, 0.5933], ["Si", 0.9932, 0.9959, 0.5923], ["Si", 0.1673, 0.3317, 0.5924], ["Si", 0.3332, 0.6691, 0.5913], ["Si", 0.334, 0.1652, 0.5935], ["Si", 0.4997, 0.5002, 0.5916], ["Si", 0.6607, 0.8325, 0.5914], ["Si", 0.5034, 0.0033, 0.5926], ["Si", 0.6684, 0.3352, 0.5921], ["Si", 0.8318, 0.6699, 0.5914], ["Si", 0.8362, 0.1704, 0.5926], ["C", 0.1667, 0.6696, 0.5785], ["C", 0.3354, 0.0016, 0.5791], ["C", 0.1659, 0.1635, 0.5797], ["C", 0.333, 0.4996, 0.5785], ["C", 0.4987, 0.8364, 0.5779], ["C", 0.4998, 0.3325, 0.5792], ["C", 0.6651, 0.6671, 0.578], ["C", 0.8301, 0.0009, 0.5787], ["C", 0.6692, 0.1697, 0.5789], ["C", 0.834, 0.5023, 0.579], ["C", 0.0004, 0.8335, 0.5788], ["C", 0.0022, 0.335, 0.5785], ["Si", 0.1666, 0.6675, 0.5377], ["Si", 0.3336, 0.0003, 0.5381], ["Si", 0.1667, 0.1659, 0.5383], ["Si", 0.3331, 0.4997, 0.5378], ["Si", 0.4997, 0.8342, 0.5375], ["Si", 0.4996, 0.3327, 0.538], ["Si", 0.6663, 0.6667, 0.5375], ["Si", 0.8327, 0.0004, 0.5379], ["Si", 0.667, 0.167, 0.5379], ["Si", 0.8333, 0.5004, 0.5378], ["Si", 0.0003, 0.8334, 0.5379], ["Si", 0.0004, 0.3335, 0.5377], ["C", 0.1667, 0.5, 0.5243], ["C", 0.3333, 0.8333, 0.5243], ["C", 0.1667, 1.0, 0.5243], ["C", 0.3333, 0.3333, 0.5243], ["C", 0.5, 0.6667, 0.5243], ["C", 0.5, 0.1667, 0.5243], ["C", 0.6667, 0.5, 0.5243], ["C", 0.8333, 0.8333, 0.5243], ["C", 0.6667, 1.0, 0.5243], ["C", 0.8333, 0.3333, 0.5243], ["C", 0.0, 0.6667, 0.5243], ["C", 0.0, 0.1667, 0.5243], ["Si", 0.1667, 0.5, 0.4833], ["Si", 0.3333, 0.8333, 0.4833], ["Si", 0.1667, 1.0, 0.4833], ["Si", 0.3333, 0.3333, 0.4833], ["Si", 0.5, 0.6667, 0.4833], ["Si", 0.5, 0.1667, 0.4833], ["Si", 0.6667, 0.5, 0.4833], ["Si", 0.8333, 0.8333, 0.4833], ["Si", 0.6667, 1.0, 0.4833], ["Si", 0.8333, 0.3333, 0.4833], ["Si", 0.0, 0.6667, 0.4833], ["Si", 0.0, 0.1667, 0.4833], ["C", 0.1667, 0.6667, 0.4697], ["C", 0.3333, 0.0, 0.4697], ["C", 0.1667, 0.1667, 0.4697], ["C", 0.3333, 0.5, 0.4697], ["C", 0.5, 0.8333, 0.4697], ["C", 0.5, 0.3333, 0.4697], ["C", 0.6667, 0.6667, 0.4697], ["C", 0.8333, 0.0, 0.4697], ["C", 0.6667, 0.1667, 0.4697], ["C", 0.8333, 0.5, 0.4697], ["C", 0.0, 0.8333, 0.4697], ["C", 0.0, 0.3333, 0.4697], ["Si", 0.1667, 0.6667, 0.4289], ["Si", 0.3333, 0.0, 0.4289], ["Si", 0.1667, 0.1667, 0.4289], ["Si", 0.3333, 0.5, 0.4289], ["Si", 0.5, 0.8333, 0.4289], ["Si", 0.5, 0.3333, 0.4289], ["Si", 0.6667, 0.6667, 0.4289], ["Si", 0.8333, 0.0, 0.4289], ["Si", 0.6667, 0.1667, 0.4289], ["Si", 0.8333, 0.5, 0.4289], ["Si", 0.0, 0.8333, 0.4289], ["Si", 0.0, 0.3333, 0.4289], ["C", 1.0, 0.5, 0.4154], ["C", 0.1667, 0.8333, 0.4154], ["C", 0.0, 0.0, 0.4154], ["C", 0.1667, 0.3333, 0.4154], ["C", 0.3333, 0.6667, 0.4154], ["C", 0.3333, 0.1667, 0.4154], ["C", 0.5, 0.5, 0.4154], ["C", 0.6667, 0.8333, 0.4154], ["C", 0.5, 1.0, 0.4154], ["C", 0.6667, 0.3333, 0.4154], ["C", 0.8333, 0.6667, 0.4154], ["C", 0.8333, 0.1667, 0.4154], ["Si", 1.0, 0.5, 0.3745], ["Si", 0.1667, 0.8333, 0.3745], ["Si", 0.0, 0.0, 0.3745], ["Si", 0.1667, 0.3333, 0.3745], ["Si", 0.3333, 0.6667, 0.3745], ["Si", 0.3333, 0.1667, 0.3745], ["Si", 0.5, 0.5, 0.3745], ["Si", 0.6667, 0.8333, 0.3745], ["Si", 0.5, 1.0, 0.3745], ["Si", 0.6667, 0.3333, 0.3745], ["Si", 0.8333, 0.6667, 0.3745], ["Si", 0.8333, 0.1667, 0.3745], ["C", 0.1667, 0.6667, 0.3609], ["C", 0.3333, 0.0, 0.3609], ["C", 0.1667, 0.1667, 0.3609], ["C", 0.3333, 0.5, 0.3609], ["C", 0.5, 0.8333, 0.3609], ["C", 0.5, 0.3333, 0.3609], ["C", 0.6667, 0.6667, 0.3609], ["C", 0.8333, 0.0, 0.3609], ["C", 0.6667, 0.1667, 0.3609], ["C", 0.8333, 0.5, 0.3609], ["C", 0.0, 0.8333, 0.3609], ["C", 0.0, 0.3333, 0.3609], ["H", 0.1667, 0.6667, 0.3378], ["H", 0.3333, 0.0, 0.3378], ["H", 0.1667, 0.1667, 0.3378], ["H", 0.3333, 0.5, 0.3378], ["H", 0.5, 0.8333, 0.3378], ["H", 0.5, 0.3333, 0.3378], ["H", 0.6667, 0.6667, 0.3378], ["H", 0.8333, 0.0, 0.3378], ["H", 0.6667, 0.1667, 0.3378], ["H", 0.8333, 0.5, 0.3378], ["H", 0.0, 0.8333, 0.3378], ["H", 0.0, 0.3333, 0.3378], ["Si", 0.0026, 0.5029, 0.9996], ["Si", 0.1645, 0.8295, 0.9996], ["Si", 0.0047, 0.002, 0.9992], ["Si", 0.1675, 0.3362, 0.9968], ["Si", 0.3329, 0.6693, 0.0003], ["Si", 0.3343, 0.1684, 0.9979], ["Si", 0.5, 0.5027, 0.9992], ["Si", 0.6695, 0.8371, 0.9991], ["Si", 0.5002, 0.0013, 0.0078], ["Si", 0.6705, 0.3381, 0.9993], ["Si", 0.8333, 0.6668, 0.9985], ["Si", 0.8347, 0.1709, 0.0006], ["C", 0.1676, 0.6679, 0.0141], ["C", 0.3321, 0.0001, 0.0133], ["C", 0.1692, 0.1694, 0.0125], ["C", 0.3337, 0.5022, 0.0129], ["C", 0.5028, 0.8352, 0.014], ["C", 0.5009, 0.3347, 0.0123], ["C", 0.6673, 0.6698, 0.013], ["C", 0.8361, 0.0027, 0.0126], ["C", 0.667, 0.1694, 0.014], ["C", 0.8353, 0.5022, 0.0137], ["C", 0.0003, 0.8339, 0.013], ["C", 0.0012, 0.3352, 0.0133], ["Si", 0.166, 0.6662, 0.0545], ["Si", 0.3323, 0.0001, 0.0549], ["Si", 0.1673, 0.1678, 0.0535], ["Si", 0.3327, 0.4996, 0.0538], ["Si", 0.5006, 0.8327, 0.0553], ["Si", 0.4999, 0.3341, 0.0536], ["Si", 0.667, 0.6672, 0.0539], ["Si", 0.8346, 0.0003, 0.054], ["Si", 0.6674, 0.1681, 0.0553], ["Si", 0.8337, 0.5008, 0.0541], ["Si", 0.9996, 0.833, 0.054], ["Si", 0.001, 0.3338, 0.054], ["C", 0.1667, 0.5, 0.0679], ["C", 0.3333, 0.8333, 0.0679], ["C", 0.1667, 1.0, 0.0679], ["C", 0.3333, 0.3333, 0.0679], ["C", 0.5, 0.6667, 0.0679], ["C", 0.5, 0.1667, 0.0679], ["C", 0.6667, 0.5, 0.0679], ["C", 0.8333, 0.8333, 0.0679], ["C", 0.6667, 1.0, 0.0679], ["C", 0.8333, 0.3333, 0.0679], ["C", 0.0, 0.6667, 0.0679], ["C", 0.0, 0.1667, 0.0679], ["Si", 0.1667, 0.5, 0.1088], ["Si", 0.3333, 0.8333, 0.1088], ["Si", 0.1667, 1.0, 0.1088], ["Si", 0.3333, 0.3333, 0.1088], ["Si", 0.5, 0.6667, 0.1088], ["Si", 0.5, 0.1667, 0.1088], ["Si", 0.6667, 0.5, 0.1088], ["Si", 0.8333, 0.8333, 0.1088], ["Si", 0.6667, 1.0, 0.1088], ["Si", 0.8333, 0.3333, 0.1088], ["Si", 0.0, 0.6667, 0.1088], ["Si", 0.0, 0.1667, 0.1088], ["C", 0.1667, 0.6667, 0.1224], ["C", 0.3333, 0.0, 0.1224], ["C", 0.1667, 0.1667, 0.1224], ["C", 0.3333, 0.5, 0.1224], ["C", 0.5, 0.8333, 0.1224], ["C", 0.5, 0.3333, 0.1224], ["C", 0.6667, 0.6667, 0.1224], ["C", 0.8333, 0.0, 0.1224], ["C", 0.6667, 0.1667, 0.1224], ["C", 0.8333, 0.5, 0.1224], ["C", 0.0, 0.8333, 0.1224], ["C", 0.0, 0.3333, 0.1224], ["Si", 0.1667, 0.6667, 0.1632], ["Si", 0.3333, 0.0, 0.1632], ["Si", 0.1667, 0.1667, 0.1632], ["Si", 0.3333, 0.5, 0.1632], ["Si", 0.5, 0.8333, 0.1632], ["Si", 0.5, 0.3333, 0.1632], ["Si", 0.6667, 0.6667, 0.1632], ["Si", 0.8333, 0.0, 0.1632], ["Si", 0.6667, 0.1667, 0.1632], ["Si", 0.8333, 0.5, 0.1632], ["Si", 0.0, 0.8333, 0.1632], ["Si", 0.0, 0.3333, 0.1632], ["C", 1.0, 0.5, 0.1767], ["C", 0.1667, 0.8333, 0.1767], ["C", 0.0, 0.0, 0.1767], ["C", 0.1667, 0.3333, 0.1767], ["C", 0.3333, 0.6667, 0.1767], ["C", 0.3333, 0.1667, 0.1767], ["C", 0.5, 0.5, 0.1767], ["C", 0.6667, 0.8333, 0.1767], ["C", 0.5, 1.0, 0.1767], ["C", 0.6667, 0.3333, 0.1767], ["C", 0.8333, 0.6667, 0.1767], ["C", 0.8333, 0.1667, 0.1767], ["Si", 1.0, 0.5, 0.2176], ["Si", 0.1667, 0.8333, 0.2176], ["Si", 0.0, 0.0, 0.2176], ["Si", 0.1667, 0.3333, 0.2176], ["Si", 0.3333, 0.6667, 0.2176], ["Si", 0.3333, 0.1667, 0.2176], ["Si", 0.5, 0.5, 0.2176], ["Si", 0.6667, 0.8333, 0.2176], ["Si", 0.5, 1.0, 0.2176], ["Si", 0.6667, 0.3333, 0.2176], ["Si", 0.8333, 0.6667, 0.2176], ["Si", 0.8333, 0.1667, 0.2176], ["C", 0.1667, 0.6667, 0.2312], ["C", 0.3333, 0.0, 0.2312], ["C", 0.1667, 0.1667, 0.2312], ["C", 0.3333, 0.5, 0.2312], ["C", 0.5, 0.8333, 0.2312], ["C", 0.5, 0.3333, 0.2312], ["C", 0.6667, 0.6667, 0.2312], ["C", 0.8333, 0.0, 0.2312], ["C", 0.6667, 0.1667, 0.2312], ["C", 0.8333, 0.5, 0.2312], ["C", 0.0, 0.8333, 0.2312], ["C", 0.0, 0.3333, 0.2312], ["H", 0.1667, 0.6667, 0.2544], ["H", 0.3333, 0.0, 0.2544], ["H", 0.1667, 0.1667, 0.2544], ["H", 0.3333, 0.5, 0.2544], ["H", 0.5, 0.8333, 0.2544], ["H", 0.5, 0.3333, 0.2544], ["H", 0.6667, 0.6667, 0.2544], ["H", 0.8333, 0.0, 0.2544], ["H", 0.6667, 0.1667, 0.2544], ["H", 0.8333, 0.5, 0.2544], ["H", 0.0, 0.8333, 0.2544], ["H", 0.0, 0.3333, 0.2544], ["Sc", 0.3707, 0.4146, 0.7634], ["Sc", 0.7762, 0.7785, 0.7569], ["O", 0.2452, 0.8797, 0.9116], ["O", 0.6853, 0.3411, 0.9644], ["O", 0.3939, 0.3987, 0.6817], ["O", 0.6451, 0.8175, 0.6264], ["Sc", 0.8803, 0.069, 0.7106], ["O", 0.5719, 0.8779, 0.7956], ["O", 0.8226, 0.656, 0.9637], ["O", 0.8191, 0.1715, 0.9656], ["Ca", 0.9845, 0.8024, 0.8304], ["O", 0.002, 0.5029, 0.627], ["O", 0.6747, 0.3435, 0.6284], ["Sc", 0.6289, 0.2506, 0.8348], ["O", 0.8414, 0.3797, 0.8455], ["Sc", 0.9967, 0.3948, 0.7566], ["O", 0.8245, 0.6732, 0.6274], ["O", 0.7609, 0.4114, 0.911], ["O", 0.8776, 0.1867, 0.7447], ["Sc", 0.3434, 0.9711, 0.655], ["Sc", 0.8532, 0.5269, 0.6507], ["O", 0.5959, 0.7135, 0.6819], ["Sc", 0.9034, 0.5094, 0.8804], ["Sc", 0.5996, 0.5941, 0.8106], ["Sc", 0.5507, 0.8735, 0.7069], ["O", 0.8436, 0.1867, 0.6283], ["O", 0.8264, 0.6811, 0.7245], ["Sc", 0.1751, 0.6665, 0.6897], ["O", 0.6863, 0.4828, 0.6819], ["O", 0.3893, 0.517, 0.8014], ["O", 0.1817, 0.8493, 0.6285], ["O", 0.3405, 0.6311, 0.9135], ["O", 0.9672, 0.9773, 0.6271], ["Sc", 0.5088, 0.3425, 0.6557], ["O", 0.5159, 0.0106, 0.7343], ["O", 0.6977, 0.8929, 0.7368], ["O", 0.8572, 0.3646, 0.676], ["O", 0.346, 0.6911, 0.9657], ["Ca", 0.1811, 0.3872, 0.9153], ["O", 0.8208, 0.9187, 0.9062], ["O", 0.8647, 0.0802, 0.7964], ["O", 0.5086, 0.1661, 0.677], ["O", 0.3268, 0.1464, 0.9632], ["O", 0.215, 0.5205, 0.6733], ["Sc", 0.8775, 0.35, 0.9369], ["Sc", 0.5023, 0.6706, 0.9383], ["O", 0.6168, 0.7151, 0.8455], ["Sc", 0.2111, 0.3628, 0.8194], ["O", 0.2264, 0.9937, 0.6944], ["Sc", 0.6767, 0.5011, 0.939], ["Sc", 0.4209, 0.1114, 0.7175], ["O", 0.665, 0.8485, 0.9635], ["O", 0.1584, 0.0811, 0.8982], ["O", 0.7106, 0.0326, 0.6847], ["Sc", 0.983, 0.0855, 0.8823], ["Sc", 0.2029, 0.6886, 0.9327], ["O", 0.6069, 0.555, 0.7626], ["Sc", 0.0237, 0.3511, 0.6533], ["Ca", 0.4416, 0.9158, 0.8304], ["O", 0.4587, 0.1139, 0.8562], ["Sc", 0.7369, 0.9148, 0.8242], ["O", 0.6101, 0.4126, 0.8136], ["Sc", 0.7444, 0.7447, 0.8801], ["Sc", 0.2318, 0.4023, 0.7057], ["O", 0.9411, 0.2046, 0.9148], ["Sc", 0.5792, 0.5565, 0.71], ["Sc", 0.6284, 0.3562, 0.7721], ["O", 0.1603, 0.3316, 0.7457], ["O", 0.9953, 0.6769, 0.6821], ["Sc", 0.0344, 0.1442, 0.7702], ["O", 0.9273, 0.9369, 0.6839], ["O", 0.4058, 0.5532, 0.7279], ["O", 0.0063, 0.9984, 0.9633], ["O", 0.3418, 0.1651, 0.63], ["O", 0.985, 0.9735, 0.7423], ["O", 0.8006, 0.7727, 0.7987], ["Sc", 0.6881, 0.1666, 0.6575], ["O", 0.9046, 0.9402, 0.8509], ["O", 0.8762, 0.6709, 0.8693], ["Sc", 0.0155, 0.8603, 0.7088], ["O", 0.5063, 0.5096, 0.9637], ["O", 0.7045, 0.0764, 0.8419], ["O", 0.5164, 0.0194, 0.6283], ["O", 0.3391, 0.6739, 0.6258], ["Sc", 0.7916, 0.8208, 0.6518], ["Sc", 0.426, 0.6037, 0.653], ["O", 0.1668, 0.3399, 0.9624], ["O", 0.073, 0.547, 0.7241], ["O", 0.4983, 0.495, 0.6273], ["O", 0.3706, 0.8333, 0.683], ["O", 0.0126, 0.51, 0.9645], ["O", 0.1654, 0.8275, 0.9646], ["O", 0.0474, 0.5117, 0.9091], ["O", 0.0736, 0.2689, 0.8538], ["O", 0.2204, 0.2289, 0.7921], ["O", 0.0483, 0.2333, 0.6862], ["Ca", 0.1364, 0.1204, 0.6579], ["O", 0.1607, 0.3205, 0.6277], ["Sc", 0.1788, 0.993, 0.9386], ["Sc", 0.2688, 0.9922, 0.8752], ["Sc", 0.8523, 0.0254, 0.9422], ["O", 0.6236, 0.1827, 0.7923], ["O", 0.051, 0.3715, 0.7977], ["O", 0.6167, 0.6111, 0.9117], ["Sc", 0.8586, 0.5088, 0.7125], ["Sc", 0.6678, 0.0397, 0.7689], ["Sc", 0.8996, 0.2402, 0.83], ["O", 0.8147, 0.4185, 0.7515], ["O", 0.2076, 0.8605, 0.8424], ["O", 0.4571, 0.2821, 0.7425]]}, "structure_after_r2scan": {"lattice_angstrom": [[9.228, 5.328, 0.0], [-9.228, 5.328, 0.0], [0.0, 0.0, 46.28]], "sites_fractional": [["Si", 0.0024, 0.5014, 0.5916], ["Si", 0.167, 0.8338, 0.5932], ["Si", 0.9918, 0.9941, 0.5923], ["Si", 0.1668, 0.3308, 0.5925], ["Si", 0.3327, 0.6674, 0.5915], ["Si", 0.3321, 0.1631, 0.5935], ["Si", 0.4991, 0.4989, 0.5916], ["Si", 0.6609, 0.8325, 0.5911], ["Si", 0.5017, 0.0009, 0.5924], ["Si", 0.6668, 0.333, 0.5921], ["Si", 0.8309, 0.6683, 0.5914], ["Si", 0.8347, 0.1683, 0.5923], ["C", 0.1661, 0.6677, 0.5786], ["C", 0.334, 0.9999, 0.5792], ["C", 0.1645, 0.1624, 0.5798], ["C", 0.3325, 0.4985, 0.5786], ["C", 0.4976, 0.8345, 0.5779], ["C", 0.4987, 0.331, 0.5793], ["C", 0.6646, 0.6662, 0.5781], ["C", 0.83, 0.0001, 0.5784], ["C", 0.6678, 0.1677, 0.5789], ["C", 0.833, 0.5007, 0.5791], ["C", 0.9994, 0.8321, 0.5788], ["C", 0.0014, 0.3338, 0.5787], ["Si", 0.1666, 0.6671, 0.5379], ["Si", 0.3334, 0.9999, 0.5381], ["Si", 0.1663, 0.1655, 0.5383], ["Si", 0.333, 0.4995, 0.5378], ["Si", 0.4994, 0.8338, 0.5375], ["Si", 0.4994, 0.3324, 0.538], ["Si", 0.6661, 0.6665, 0.5375], ["Si", 0.8327, 0.0003, 0.5378], ["Si", 0.6668, 0.1666, 0.5379], ["Si", 0.8333, 0.5002, 0.5378], ["Si", 0.0001, 0.8331, 0.5379], ["Si", 0.0004, 0.3333, 0.5378], ["C", 0.1667, 0.5, 0.5243], ["C", 0.3333, 0.8333, 0.5243], ["C", 0.1667, 1.0, 0.5243], ["C", 0.3333, 0.3333, 0.5243], ["C", 0.5, 0.6667, 0.5243], ["C", 0.5, 0.1667, 0.5243], ["C", 0.6667, 0.5, 0.5243], ["C", 0.8333, 0.8333, 0.5243], ["C", 0.6667, 1.0, 0.5243], ["C", 0.8333, 0.3333, 0.5243], ["C", 0.0, 0.6667, 0.5243], ["C", 0.0, 0.1667, 0.5243], ["Si", 0.1667, 0.5, 0.4833], ["Si", 0.3333, 0.8333, 0.4833], ["Si", 0.1667, 1.0, 0.4833], ["Si", 0.3333, 0.3333, 0.4833], ["Si", 0.5, 0.6667, 0.4833], ["Si", 0.5, 0.1667, 0.4833], ["Si", 0.6667, 0.5, 0.4833], ["Si", 0.8333, 0.8333, 0.4833], ["Si", 0.6667, 1.0, 0.4833], ["Si", 0.8333, 0.3333, 0.4833], ["Si", 0.0, 0.6667, 0.4833], ["Si", 0.0, 0.1667, 0.4833], ["C", 0.1667, 0.6667, 0.4697], ["C", 0.3333, 0.0, 0.4697], ["C", 0.1667, 0.1667, 0.4697], ["C", 0.3333, 0.5, 0.4697], ["C", 0.5, 0.8333, 0.4697], ["C", 0.5, 0.3333, 0.4697], ["C", 0.6667, 0.6667, 0.4697], ["C", 0.8333, 0.0, 0.4697], ["C", 0.6667, 0.1667, 0.4697], ["C", 0.8333, 0.5, 0.4697], ["C", 0.0, 0.8333, 0.4697], ["C", 0.0, 0.3333, 0.4697], ["Si", 0.1667, 0.6667, 0.4289], ["Si", 0.3333, 0.0, 0.4289], ["Si", 0.1667, 0.1667, 0.4289], ["Si", 0.3333, 0.5, 0.4289], ["Si", 0.5, 0.8333, 0.4289], ["Si", 0.5, 0.3333, 0.4289], ["Si", 0.6667, 0.6667, 0.4289], ["Si", 0.8333, 0.0, 0.4289], ["Si", 0.6667, 0.1667, 0.4289], ["Si", 0.8333, 0.5, 0.4289], ["Si", 0.0, 0.8333, 0.4289], ["Si", 0.0, 0.3333, 0.4289], ["C", 1.0, 0.5, 0.4154], ["C", 0.1667, 0.8333, 0.4154], ["C", 0.0, 0.0, 0.4154], ["C", 0.1667, 0.3333, 0.4154], ["C", 0.3333, 0.6667, 0.4154], ["C", 0.3333, 0.1667, 0.4154], ["C", 0.5, 0.5, 0.4154], ["C", 0.6667, 0.8333, 0.4154], ["C", 0.5, 1.0, 0.4154], ["C", 0.6667, 0.3333, 0.4154], ["C", 0.8333, 0.6667, 0.4154], ["C", 0.8333, 0.1667, 0.4154], ["Si", 1.0, 0.5, 0.3745], ["Si", 0.1667, 0.8333, 0.3745], ["Si", 0.0, 0.0, 0.3745], ["Si", 0.1667, 0.3333, 0.3745], ["Si", 0.3333, 0.6667, 0.3745], ["Si", 0.3333, 0.1667, 0.3745], ["Si", 0.5, 0.5, 0.3745], ["Si", 0.6667, 0.8333, 0.3745], ["Si", 0.5, 1.0, 0.3745], ["Si", 0.6667, 0.3333, 0.3745], ["Si", 0.8333, 0.6667, 0.3745], ["Si", 0.8333, 0.1667, 0.3745], ["C", 0.1667, 0.6667, 0.3609], ["C", 0.3333, 0.0, 0.3609], ["C", 0.1667, 0.1667, 0.3609], ["C", 0.3333, 0.5, 0.3609], ["C", 0.5, 0.8333, 0.3609], ["C", 0.5, 0.3333, 0.3609], ["C", 0.6667, 0.6667, 0.3609], ["C", 0.8333, 0.0, 0.3609], ["C", 0.6667, 0.1667, 0.3609], ["C", 0.8333, 0.5, 0.3609], ["C", 0.0, 0.8333, 0.3609], ["C", 0.0, 0.3333, 0.3609], ["H", 0.1667, 0.6667, 0.3378], ["H", 0.3333, 0.0, 0.3378], ["H", 0.1667, 0.1667, 0.3378], ["H", 0.3333, 0.5, 0.3378], ["H", 0.5, 0.8333, 0.3378], ["H", 0.5, 0.3333, 0.3378], ["H", 0.6667, 0.6667, 0.3378], ["H", 0.8333, 0.0, 0.3378], ["H", 0.6667, 0.1667, 0.3378], ["H", 0.8333, 0.5, 0.3378], ["H", 0.0, 0.8333, 0.3378], ["H", 0.0, 0.3333, 0.3378], ["Si", 0.0014, 0.5005, 0.9998], ["Si", 0.1639, 0.8273, 0.0], ["Si", 0.0042, 0.9997, 0.9994], ["Si", 0.1664, 0.3338, 0.9972], ["Si", 0.3323, 0.6672, 0.0006], ["Si", 0.3331, 0.1655, 0.998], ["Si", 0.4988, 0.4998, 0.9995], ["Si", 0.6679, 0.8343, 0.9994], ["Si", 0.4995, 0.9995, 0.0078], ["Si", 0.6695, 0.3354, 0.9995], ["Si", 0.8321, 0.6643, 0.9986], ["Si", 0.8337, 0.1681, 0.0007], ["C", 0.1668, 0.6655, 0.0142], ["C", 0.3315, 0.9982, 0.0134], ["C", 0.1684, 0.1675, 0.0125], ["C", 0.3329, 0.5, 0.013], ["C", 0.5018, 0.8336, 0.0141], ["C", 0.4999, 0.3322, 0.0123], ["C", 0.6664, 0.6674, 0.013], ["C", 0.8354, 0.0004, 0.0127], ["C", 0.6664, 0.1673, 0.0141], ["C", 0.8346, 0.5004, 0.0137], ["C", 0.9995, 0.8318, 0.013], ["C", 0.0002, 0.3332, 0.0133], ["Si", 0.1658, 0.6656, 0.0545], ["Si", 0.3322, 0.9997, 0.0549], ["Si", 0.1672, 0.1675, 0.0535], ["Si", 0.3325, 0.4992, 0.0538], ["Si", 0.5004, 0.8326, 0.0553], ["Si", 0.4996, 0.3334, 0.0536], ["Si", 0.6669, 0.6668, 0.0538], ["Si", 0.8345, 0.9999, 0.0539], ["Si", 0.6672, 0.1676, 0.0553], ["Si", 0.8336, 0.5005, 0.054], ["Si", 0.9993, 0.8324, 0.0539], ["Si", 0.0007, 0.3334, 0.0539], ["C", 0.1667, 0.5, 0.0679], ["C", 0.3333, 0.8333, 0.0679], ["C", 0.1667, 1.0, 0.0679], ["C", 0.3333, 0.3333, 0.0679], ["C", 0.5, 0.6667, 0.0679], ["C", 0.5, 0.1667, 0.0679], ["C", 0.6667, 0.5, 0.0679], ["C", 0.8333, 0.8333, 0.0679], ["C", 0.6667, 1.0, 0.0679], ["C", 0.8333, 0.3333, 0.0679], ["C", 0.0, 0.6667, 0.0679], ["C", 0.0, 0.1667, 0.0679], ["Si", 0.1667, 0.5, 0.1088], ["Si", 0.3333, 0.8333, 0.1088], ["Si", 0.1667, 1.0, 0.1088], ["Si", 0.3333, 0.3333, 0.1088], ["Si", 0.5, 0.6667, 0.1088], ["Si", 0.5, 0.1667, 0.1088], ["Si", 0.6667, 0.5, 0.1088], ["Si", 0.8333, 0.8333, 0.1088], ["Si", 0.6667, 1.0, 0.1088], ["Si", 0.8333, 0.3333, 0.1088], ["Si", 0.0, 0.6667, 0.1088], ["Si", 0.0, 0.1667, 0.1088], ["C", 0.1667, 0.6667, 0.1224], ["C", 0.3333, 0.0, 0.1224], ["C", 0.1667, 0.1667, 0.1224], ["C", 0.3333, 0.5, 0.1224], ["C", 0.5, 0.8333, 0.1224], ["C", 0.5, 0.3333, 0.1224], ["C", 0.6667, 0.6667, 0.1224], ["C", 0.8333, 0.0, 0.1224], ["C", 0.6667, 0.1667, 0.1224], ["C", 0.8333, 0.5, 0.1224], ["C", 0.0, 0.8333, 0.1224], ["C", 0.0, 0.3333, 0.1224], ["Si", 0.1667, 0.6667, 0.1632], ["Si", 0.3333, 0.0, 0.1632], ["Si", 0.1667, 0.1667, 0.1632], ["Si", 0.3333, 0.5, 0.1632], ["Si", 0.5, 0.8333, 0.1632], ["Si", 0.5, 0.3333, 0.1632], ["Si", 0.6667, 0.6667, 0.1632], ["Si", 0.8333, 0.0, 0.1632], ["Si", 0.6667, 0.1667, 0.1632], ["Si", 0.8333, 0.5, 0.1632], ["Si", 0.0, 0.8333, 0.1632], ["Si", 0.0, 0.3333, 0.1632], ["C", 1.0, 0.5, 0.1767], ["C", 0.1667, 0.8333, 0.1767], ["C", 0.0, 0.0, 0.1767], ["C", 0.1667, 0.3333, 0.1767], ["C", 0.3333, 0.6667, 0.1767], ["C", 0.3333, 0.1667, 0.1767], ["C", 0.5, 0.5, 0.1767], ["C", 0.6667, 0.8333, 0.1767], ["C", 0.5, 1.0, 0.1767], ["C", 0.6667, 0.3333, 0.1767], ["C", 0.8333, 0.6667, 0.1767], ["C", 0.8333, 0.1667, 0.1767], ["Si", 1.0, 0.5, 0.2176], ["Si", 0.1667, 0.8333, 0.2176], ["Si", 0.0, 0.0, 0.2176], ["Si", 0.1667, 0.3333, 0.2176], ["Si", 0.3333, 0.6667, 0.2176], ["Si", 0.3333, 0.1667, 0.2176], ["Si", 0.5, 0.5, 0.2176], ["Si", 0.6667, 0.8333, 0.2176], ["Si", 0.5, 1.0, 0.2176], ["Si", 0.6667, 0.3333, 0.2176], ["Si", 0.8333, 0.6667, 0.2176], ["Si", 0.8333, 0.1667, 0.2176], ["C", 0.1667, 0.6667, 0.2312], ["C", 0.3333, 0.0, 0.2312], ["C", 0.1667, 0.1667, 0.2312], ["C", 0.3333, 0.5, 0.2312], ["C", 0.5, 0.8333, 0.2312], ["C", 0.5, 0.3333, 0.2312], ["C", 0.6667, 0.6667, 0.2312], ["C", 0.8333, 0.0, 0.2312], ["C", 0.6667, 0.1667, 0.2312], ["C", 0.8333, 0.5, 0.2312], ["C", 0.0, 0.8333, 0.2312], ["C", 0.0, 0.3333, 0.2312], ["H", 0.1667, 0.6667, 0.2544], ["H", 0.3333, 0.0, 0.2544], ["H", 0.1667, 0.1667, 0.2544], ["H", 0.3333, 0.5, 0.2544], ["H", 0.5, 0.8333, 0.2544], ["H", 0.5, 0.3333, 0.2544], ["H", 0.6667, 0.6667, 0.2544], ["H", 0.8333, 0.0, 0.2544], ["H", 0.6667, 0.1667, 0.2544], ["H", 0.8333, 0.5, 0.2544], ["H", 0.0, 0.8333, 0.2544], ["H", 0.0, 0.3333, 0.2544], ["Sc", 0.3634, 0.3975, 0.7632], ["Sc", 0.7665, 0.7643, 0.7573], ["O", 0.2366, 0.8661, 0.9117], ["O", 0.6838, 0.3365, 0.9647], ["O", 0.3845, 0.3864, 0.6812], ["O", 0.6487, 0.8239, 0.626], ["Sc", 0.8723, 0.0572, 0.7104], ["O", 0.5602, 0.861, 0.795], ["O", 0.8206, 0.6523, 0.9637], ["O", 0.8187, 0.1666, 0.9657], ["Ca", 0.9754, 0.7933, 0.8306], ["O", 0.9989, 0.4988, 0.6274], ["O", 0.6713, 0.338, 0.6285], ["Sc", 0.6243, 0.2389, 0.8356], ["O", 0.8368, 0.3638, 0.8461], ["Sc", 0.9898, 0.3804, 0.7564], ["O", 0.8215, 0.6687, 0.6275], ["O", 0.759, 0.4055, 0.9112], ["O", 0.8702, 0.1715, 0.7452], ["Sc", 0.3386, 0.9628, 0.6547], ["Sc", 0.8482, 0.5209, 0.6507], ["O", 0.5867, 0.7022, 0.6811], ["Sc", 0.9011, 0.499, 0.8805], ["Sc", 0.5924, 0.5774, 0.8107], ["Sc", 0.5442, 0.8635, 0.7062], ["O", 0.8407, 0.1826, 0.6281], ["O", 0.8167, 0.6668, 0.7247], ["Sc", 0.1678, 0.6583, 0.6902], ["O", 0.6797, 0.4727, 0.6818], ["O", 0.3812, 0.4969, 0.8013], ["O", 0.1773, 0.8441, 0.6284], ["O", 0.3353, 0.6202, 0.914], ["O", 0.9655, 0.9745, 0.6271], ["Sc", 0.5039, 0.3345, 0.6553], ["O", 0.509, 0.9975, 0.7342], ["O", 0.6887, 0.878, 0.736], ["O", 0.8518, 0.3569, 0.676], ["O", 0.3458, 0.6878, 0.9659], ["Ca", 0.1772, 0.3773, 0.9161], ["O", 0.8169, 0.9065, 0.9069], ["O", 0.8521, 0.0602, 0.7964], ["O", 0.5036, 0.1581, 0.6771], ["O", 0.3246, 0.1413, 0.9633], ["O", 0.2068, 0.5114, 0.6741], ["Sc", 0.8746, 0.344, 0.9374], ["Sc", 0.4994, 0.6639, 0.9388], ["O", 0.6093, 0.6962, 0.8456], ["Sc", 0.2023, 0.3449, 0.8195], ["O", 0.2187, 0.9833, 0.6945], ["Sc", 0.674, 0.4951, 0.9396], ["Sc", 0.4135, 0.0976, 0.7173], ["O", 0.6622, 0.843, 0.9637], ["O", 0.1541, 0.0693, 0.8982], ["O", 0.7043, 0.0253, 0.6846], ["Sc", 0.9772, 0.0725, 0.8831], ["Sc", 0.1981, 0.6783, 0.9336], ["O", 0.5985, 0.5387, 0.7629], ["Sc", 0.018, 0.3431, 0.6531], ["Ca", 0.4294, 0.9191, 0.826], ["O", 0.4516, 0.1047, 0.8565], ["Sc", 0.7213, 0.8966, 0.8247], ["O", 0.6061, 0.3979, 0.8135], ["Sc", 0.7394, 0.7325, 0.8805], ["Sc", 0.2243, 0.3902, 0.7058], ["O", 0.9379, 0.1933, 0.9146], ["Sc", 0.576, 0.55, 0.7096], ["Sc", 0.6195, 0.3383, 0.7724], ["O", 0.1523, 0.3162, 0.7455], ["O", 0.9875, 0.6663, 0.6827], ["Sc", 0.0237, 0.1288, 0.7705], ["O", 0.9205, 0.9266, 0.684], ["O", 0.3996, 0.538, 0.7279], ["O", 0.0052, 0.9947, 0.9634], ["O", 0.3379, 0.16, 0.6299], ["O", 0.974, 0.9571, 0.7427], ["O", 0.7908, 0.7584, 0.7989], ["Sc", 0.6826, 0.1592, 0.6571], ["O", 0.8914, 0.9267, 0.8513], ["O", 0.8723, 0.6598, 0.8692], ["Sc", 0.0068, 0.8487, 0.7089], ["O", 0.5046, 0.5044, 0.964], ["O", 0.6917, 0.0613, 0.8415], ["O", 0.5123, 0.015, 0.6282], ["O", 0.3373, 0.6691, 0.6263], ["Sc", 0.7875, 0.8161, 0.651], ["Sc", 0.4116, 0.5857, 0.6532], ["O", 0.1641, 0.3361, 0.9628], ["O", 0.067, 0.5378, 0.7247], ["O", 0.4976, 0.4917, 0.6275], ["O", 0.3628, 0.8264, 0.6835], ["O", 0.0107, 0.5063, 0.9646], ["O", 0.1644, 0.8233, 0.965], ["O", 0.0434, 0.5004, 0.9093], ["O", 0.0638, 0.2503, 0.8532], ["O", 0.2097, 0.2104, 0.7922], ["O", 0.0395, 0.2228, 0.6862], ["Ca", 0.1329, 0.1131, 0.658], ["O", 0.1629, 0.3224, 0.628], ["Sc", 0.1759, 0.9853, 0.9393], ["Sc", 0.2625, 0.9794, 0.8757], ["Sc", 0.8479, 0.0167, 0.9426], ["O", 0.6088, 0.1618, 0.7928], ["O", 0.0407, 0.3502, 0.7971], ["O", 0.6112, 0.6013, 0.9119], ["Sc", 0.8507, 0.4952, 0.7125], ["Sc", 0.6596, 0.0238, 0.7687], ["Sc", 0.8897, 0.2212, 0.83], ["O", 0.8054, 0.3999, 0.7511], ["O", 0.1999, 0.8552, 0.8415], ["O", 0.4473, 0.2636, 0.7433]]}, "definitions": "The barrier for holes is the channel's valence edge less the insulator's, and that for electrons is the insulator's conduction edge less the channel's. By our own rule, the glass's valence edge passes over one filled level for every 20 anions, which in oxides usually puts it 0.2 to 0.7 eV under the highest, and with nitrogen can put it further. Its conduction edge passes over up to as many empty levels that are spread over fewer than ten atoms.", "run_times": ["r²SCAN and HSE06 on the channel's crystal (8 atoms): 8 s on 16 vCPUs (Intel Xeon).", "melt, quench and vibrations of the glass with PET-MAD, 6 runs (108 atoms): 1,963 to 2,852 s each on 4 vCPUs (AMD EPYC).", "r²SCAN relaxation of the glass in the DFT code, 6 runs (108 atoms): 158 to 622 s each on 16 vCPUs (AMD EPYC, Intel Xeon).", "levels of the glass in the DFT code, once with HSE06 and twice with dielectric-dependent PBE0, 6 runs (108 atoms): 505 to 975 s each on 16 vCPUs (AMD EPYC, Intel Xeon).", "melt and quench of the insulator on the channel with PET-MAD, 10 runs (278 atoms): 861 to 1,828 s each on 16 vCPUs (AMD EPYC, Intel Xeon).", "r²SCAN relaxation of the stack in the DFT code, 10 runs (374 atoms): 223 to 582 s each on 16 vCPUs (Intel Xeon)."]}